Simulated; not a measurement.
{"formula": "CaLaSi", "space_group": "Pnma", "property": "orbital make-up of the electronic states", "method": {"name": "r²SCAN, with Löwdin's projections of the states", "program": "our DFT code", "known_error": "In our tests on 61 crystals, our DFT code and VASP agreed within 0.05 eV on a centre and 1 point on a share nine times in ten, but another choice of orbitals often changes a share by 10 to 60% of itself, and typically moves a centre by 0.1 eV, or by 0.3 for an early metal's d and 0.7 for a metal's p."}, "notes": ["Our DFT code projects the states on free atoms' orbitals, made orthogonal by Löwdin's method, and our own script averages over energy, so counts and shares are approximate.", "A shell's centre is the mean energy of the middle 80% of its filled states, over all its element's atoms, and its marks are the means around their 10% and 90% points. Its count includes its share of the bonds, so a formally empty shell has one too.", "Energies are from the Fermi level, and states are counted down to −12 eV, or −17 for La 5d and Si 3p. A shell may have gaps between its marks, so its centre is a mean and needn't be a level. Weight in a distant band can pull a mark far out, and the centre too.", "Densities of states are of both spins, and are converged to about 5%, except beside narrow peaks and in dips. Those at the Fermi level are averaged over about 0.1 eV, so beside a steep edge they take in its tail.", "The rest of the states lies in shells that aren't named, such as most elements' outer s, or in no orbital, as between the atoms. Most metals' empty p shells aren't projected on, so their neighbours' counts and shares take in part of that weight.", "The empty d shell of Ca is projected on for the shares, and not for the counts.", "The d shells of Ca and La are wide enough to take in part of the neighbours' states, so their weight in the filled states and at the Fermi level can be too high.", "The f shell of La is empty in the free atom, so its count is mixed in from other states, and its weight in the filled states and at the Fermi level depends much on the projection.", "The remaining notes are on the crystal's structure and ground state.", "r²SCAN can give a metal moments that are too large, or that the real one lacks, and can choose the wrong order."], "structure": {"cell": {"a": 8.036, "b": 4.565, "c": 9.43}, "sites": [["Ca", "4c", 0.1439, 0.25, 0.0637], ["La", "4c", 0.0305, 0.25, 0.6655], ["Si", "4c", 0.2608, 0.25, 0.3698]], "relaxed_in": "r²SCAN", "starting_structure": "a calculated one from the Alexandria database"}, "values": {"filled_shells": {"La 5d": {"electrons_per_atom": 2.2, "centre_eV": -1.45, "lower_mark_eV": -4.8, "upper_mark_eV": -0.3}, "La 4f": {"electrons_per_atom": 0.1, "centre_eV": -1.14, "lower_mark_eV": -3.2, "upper_mark_eV": -0.3}, "Si 3p": {"electrons_per_atom": 3.6, "centre_eV": -1.61, "lower_mark_eV": -2.7, "upper_mark_eV": -0.9}}, "states_at_the_fermi_level_per_eV_per_atom": 0.28, "mean_states_per_eV_per_atom_in_ranges_from_the_fermi_level": {"−1.5 to 0 eV": 0.84, "−0.3 to 0 eV": 0.42, "0 to 0.3 eV": 0.41, "0 to 1.5 eV": 0.9}, "shares_at_the_fermi_level_percent": {"La 5d": 47, "Ca 3d": 24, "Si 3p": 12, "La 4f": 4, "the rest": 13}, "states_at_the_fermi_level_per_eV_per_atom_of_its_element": {"Ca 3d": 0.2, "La 5d": 0.39, "La 4f": 0.034, "Si 3p": 0.1}}, "ground_state": {"method": "r²SCAN", "program": "our DFT code", "energy_above_hull_meV_per_atom": 56, "magnetic_order": "ferromagnetic"}, "notes_on_the_results": {"notes": ["Within 1.5 eV of the Fermi level the density of states, per eV and atom and averaged over about 0.1 eV, is highest (1.90) at −1.30 eV. It stays above half of that from −1.58 to −1.02 eV, which reaches beyond those 1.5 eV. Within 1.5 eV of the Fermi level it is lowest (0.24) at −0.75 eV."]}, "run_times": {"this_property": ["Our DFT code, r²SCAN single point with density of states, 2 runs (12 atoms, 160 k-points, 840-point k-mesh for the density of states, spin-polarised): 54 s to 2.1 min each on 16 vCPUs.", "Of these, the runs added for the analysis of the shells (methods run: r²SCAN) used 34 vCPU-minutes.", "Of these, the runs added for the analysis of the Fermi level (methods run: r²SCAN) used 14 vCPU-minutes.", "A calculation may also rest on runs that weren't added for it."]}}